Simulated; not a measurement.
{"formula": "Rb2TeI6", "space_group": "Fm-3m", "property": "an insulator's quasiparticle gap, with spin–orbit coupling", "method": {"name": "G₀W₀ with spin–orbit coupling, starting from the crystal as relaxed in r²SCAN+rVV10", "program": "dft", "run_in": "G₀W₀ with spin–orbit coupling", "as_run": ["G₀W₀ from r²SCAN, by the DFT code, on the structure that r²SCAN+rVV10 relaxed in the DFT code, with the screening's full dependence on frequency and without phonons. Each band edge is then moved as spin–orbit coupling moves it in r²SCAN."], "by_quantity": ["band gap, least direct gap: G₀W₀ from r²SCAN, plus r²SCAN's shift by spin–orbit coupling"], "in_general": "One step of many-body perturbation theory corrects the band edges, usually r²SCAN's. With elements beyond Ni, each then moves as spin–orbit coupling moves it in r²SCAN. Excitons and phonons are left out. On 23 heavy-atom crystals it missed measured gaps by 0.2 eV on average and 0.9 at worst, mostly too wide. Beyond those, CsF's was 0.8 too narrow. Copper's filled d levels make gaps about 1 eV too narrow, probably partly because our basis is incomplete. The DFT code calculates the quasiparticle levels, and r²SCAN's with and without the coupling. Our own scripts extrapolate the first in plane waves and k-points, interpolate them onto the crystal's denser bands, and add the coupling's effect.", "caveats": ["No parameter was fitted to measurement, but r²SCAN is G₀W₀'s usual start here because it came nearest to measured gaps in tests, which may have included this crystal."]}, "notes": ["G₀W₀ from r²SCAN, by the DFT code, on the structure that r²SCAN+rVV10 relaxed in the DFT code, with the screening's full dependence on frequency and without phonons. Each band edge is then moved as spin–orbit coupling moves it in r²SCAN."], "caution": "Some of these results are doubtful; see the notes after them.", "structure": {"cell": {"a": 11.579}, "sites": [["Rb", "8c", 0.25, 0.25, 0.25], ["Te", "4a", 0, 0, 0], ["I", "24e", 0.2535, 0, 0]], "relaxed_in": "r²SCAN+rVV10", "starting_structure": "a calculated one from the Materials Cloud three-dimensional crystals database, as copied in the data set Massive Atomic Diversity"}, "values": {"band_gap_by_G₀W₀_plus_r²SCAN's_shift_by_spin–orbit_coupling_in_eV": 1.92, "least_direct_gap_by_G₀W₀_plus_r²SCAN's_shift_by_spin–orbit_coupling_in_eV": 2.41, "excess_of_the_least_direct_gap_over_the_band_gap_by_G₀W₀_plus_r²SCAN's_shift_by_spin–orbit_coupling_in_eV": 0.49}, "notes_on_the_results": {"notes": ["Band gap in G₀W₀, with spin–orbit coupling: 1.92 eV, indirect, from X to L. The least direct gap is 2.41 eV, at L.", "Without the coupling the band gap is 2.15 eV, indirect, from W to L. The least direct gap is 2.69 eV, at L. In r²SCAN+rVV10 the valence-band top lies elsewhere, at Γ. G₀W₀ puts the band there 0.26 eV below its own top. The steps and the error that follow are of that gap.", "In r²SCAN without rVV10, G₀W₀'s two edge states lie 1.42 eV apart. With bare exact exchange in place of r²SCAN's exchange and correlation they would lie 5.5 eV apart, so screening takes back 3.4 eV. The quasiparticles' weights Z are 0.76 at the top and 0.77 at the bottom.", "Convergence: 27 k-points, with the screening and the empty bands cut off at 100 eV, give an unconverged 2.21 eV. Extrapolating the mesh, from 16 and 27 points, changes that by −0.04 eV. Extrapolating the basis, by runs with harder PAW files and cutoffs of up to 260 eV on a coarser mesh, and by a remainder that is fitted to higher cutoffs in small cells, changes it by −0.02 eV. An edge lies between the mesh's points, where the correction is interpolated. The numerical error is about ±0.13 eV, mostly from carrying the basis's effect from the coarser mesh to the edge states."], "on_the_method": {"caveats": ["An edge lies between the mesh's points, where the correction is interpolated. The numerical error is about ±0.13 eV, mostly from carrying the basis's effect from the coarser mesh to the edge states."], "uncertainty_of_the_calculation": {"band gap": "0.13 eV"}}}, "run_times": {"this_calculation": ["G₀W₀@r²SCAN quasiparticle energies with their ground state, 4 runs (9 atoms): from 7 s (1 k-point, 949 bands, 100 eV screening cutoff) to 45 s (1 k-point, 1,936 bands, 165 eV screening cutoff) on 4 vCPUs, summing to 93 s.", "G₀W₀@r²SCAN quasiparticle energies with their ground state, 2 runs (9 atoms): 14 s (3×3×3 k-mesh, 949 bands, 100 eV screening cutoff) and 2.3 min (1 k-point, 3,762 bands, 260 eV screening cutoff) on 16 vCPUs.", "r²SCAN+rVV10 single point with band energies (9 atoms, 3×3×3 k-mesh, bands at 4 k-points): 6 s on 4 vCPUs (AMD EPYC).", "r²SCAN single point, 2 runs (9 atoms): 5 s (3×3×3 k-mesh) and 7 s (5×5×5 k-mesh) on 4 vCPUs (AMD EPYC).", "r²SCAN single point with band energies, 2 runs (9 atoms, 3×3×3 k-mesh): 6 s (bands at 16 k-points) and 8 s (bands at 22 k-points) on 4 vCPUs (AMD EPYC).", "r²SCAN+SOC single point with band energies (9 atoms, 3×3×3 k-mesh, with a search for the band edges over many further k-points): 17 s on 16 vCPUs (Intel Xeon).", "Together these used 53 vCPU-minutes."]}}